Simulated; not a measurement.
{"formula": "C8H8BrNO2", "space_group": "P2_1", "property": "electric field gradients and quadrupole couplings", "method": {"name": "r²SCAN+rVV10", "program": "dft", "known_error": "In our tests on 74 crystals, 83 quadrupole couplings of various elements lay typically 10% from the measured ones, and within 25% four times in five, though small ones can be far off."}, "notes": ["The gradients are for atoms at rest. Vzz is the tensor's principal value of largest size. A coupling is the size of eQVzz/h, for the isotope's tabulated quadrupole moment Q (Stone, IAEA, INDC(NDS)-0833, 2021). A site's number counts its element's sites in the structure's order.", "Our tests had no ²H, and no ¹⁴N in a molecule. Where water or a CH₃, NH₃ or NH₄ group turns, a measured coupling is an average, and can be far smaller.", "The remaining notes are on the crystal's structure and ground state.", "In a crystal of molecules, the gap in r²SCAN+rVV10 was typically 35 to 45% narrower than by G₀W₀ in our tests."], "caution": "Some of these results are doubtful; see the notes after them.", "structure": {"cell": {"a": 3.81, "b": 9.114, "c": 11.764, "beta": 98.05}, "sites": [["C", "2a", 0.0077, 0, 0.205], ["C", "2a", 0.05, 0.082, 0.3062], ["C", "2a", 0.104, 0.0595, 0.1064], ["C", "2a", 0.1771, 0.2231, 0.3074], ["C", "2a", 0.2446, 0.2024, 0.1044], ["C", "2a", 0.2738, 0.286, 0.2072], ["C", "2a", 0.4077, 0.4364, 0.2101], ["C", "2a", 0.4998, 0.1562, 0.6853], ["H", "2a", 0.0662, -0.0033, 0.0275], ["H", "2a", 0.1025, 0.3904, 0.7969], ["H", "2a", 0.2085, 0.2867, 0.3857], ["H", "2a", 0.2139, 0.1574, 0.685], ["H", "2a", 0.3755, 0.1788, 0.9447], ["H", "2a", 0.3704, 0.7207, 0.2426], ["H", "2a", 0.4824, 0.3466, 0.0094], ["H", "2a", 0.4349, 0.6987, 0.3954], ["O", "2a", 0.3711, 0.508, 0.3073], ["O", "2a", 0.4597, 0.9954, 0.8675], ["N", "2a", 0.3318, 0.2551, 0.0038], ["Br", "2a", 0.0702, 0.4975, 0.5569]], "relaxed_in": "r²SCAN+rVV10", "starting_structure": "a measured one from the Crystallography Open Database"}, "values": {"sites": {"C1": {"Vzz_1e21_V_per_m2": 2.99, "asymmetry": 0.22}, "C2": {"Vzz_1e21_V_per_m2": 3.23, "asymmetry": 0.84}, "C3": {"Vzz_1e21_V_per_m2": 1.97, "asymmetry": 0.29}, "C4": {"Vzz_1e21_V_per_m2": 2.79, "asymmetry": 0.14}, "C5": {"Vzz_1e21_V_per_m2": 2.93, "asymmetry": 0.83}, "C6": {"Vzz_1e21_V_per_m2": -0.82, "asymmetry": 0.4}, "C7": {"Vzz_1e21_V_per_m2": -3.35, "asymmetry": 0.85}, "C8": {"Vzz_1e21_V_per_m2": 4.89, "asymmetry": 0.08}, "H1": {"Vzz_1e21_V_per_m2": 2.86, "asymmetry": 0.07, "isotope": "2H", "quadrupole_coupling_size_MHz": 0.198, "highest_NQR_line_MHz": 0.152}, "H2": {"Vzz_1e21_V_per_m2": 2.91, "asymmetry": 0.05, "isotope": "2H", "quadrupole_coupling_size_MHz": 0.201, "highest_NQR_line_MHz": 0.153}, "H3": {"Vzz_1e21_V_per_m2": 2.91, "asymmetry": 0.06, "isotope": "2H", "quadrupole_coupling_size_MHz": 0.201, "highest_NQR_line_MHz": 0.154}, "H4": {"Vzz_1e21_V_per_m2": 2.78, "asymmetry": 0.09, "isotope": "2H", "quadrupole_coupling_size_MHz": 0.192, "highest_NQR_line_MHz": 0.148}, "H5": {"Vzz_1e21_V_per_m2": 3.38, "asymmetry": 0.19, "isotope": "2H", "quadrupole_coupling_size_MHz": 0.234, "highest_NQR_line_MHz": 0.186}, "H6": {"Vzz_1e21_V_per_m2": 2.73, "asymmetry": 0.08, "isotope": "2H", "quadrupole_coupling_size_MHz": 0.189, "highest_NQR_line_MHz": 0.146}, "H7": {"Vzz_1e21_V_per_m2": 3.58, "asymmetry": 0.15, "isotope": "2H", "quadrupole_coupling_size_MHz": 0.247, "highest_NQR_line_MHz": 0.195}, "H8": {"Vzz_1e21_V_per_m2": 2.77, "asymmetry": 0.08, "isotope": "2H", "quadrupole_coupling_size_MHz": 0.191, "highest_NQR_line_MHz": 0.147}, "O1": {"Vzz_1e21_V_per_m2": 15.9, "asymmetry": 0.39, "isotope": "17O", "quadrupole_coupling_size_MHz": 9.86, "highest_NQR_line_MHz": 2.88}, "O2": {"Vzz_1e21_V_per_m2": -14.1, "asymmetry": 0.24, "isotope": "17O", "quadrupole_coupling_size_MHz": 8.72, "highest_NQR_line_MHz": 2.59}, "N": {"Vzz_1e21_V_per_m2": -7.65, "asymmetry": 0.36, "isotope": "14N", "quadrupole_coupling_size_MHz": 3.78, "highest_NQR_line_MHz": 3.18}, "Br": {"Vzz_1e21_V_per_m2": 74.2, "asymmetry": 0.03, "Vzz_axis": "towards a neighbouring C", "isotope": "79Br", "quadrupole_coupling_size_MHz": 554, "highest_NQR_line_MHz": 277}}}, "ground_state": {"method": "r²SCAN+rVV10", "program": "dft", "energy_above_hull_meV_per_atom": 258, "magnetic_order": "none"}, "notes_on_the_results": {"notes": ["Among the atoms of Br, Vzz lies along 2 different directions.", "By Löwdin's projections, Br's p orbital along the axis of Vzz holds 1.20 electrons, and the two across it 1.95 each on average. These counts move charge from anions to cations, so they compare only between sites with like neighbours, and to about 0.03 electron. In our tests such counts followed large changes of a gradient, but not always those of about 10%.", "Where the asymmetry is near 1, Vzz's sign and axis say little.", "The remaining notes are on the crystal's structure and ground state.", "Its volume ends 8% smaller than in the measured structure from which it began. The calculation leaves out thermal and zero-point expansion."]}, "run_times": {"this_property": ["r²SCAN+rVV10 single point with electric field gradients (40 atoms, 108 k-points): 20 s on 16 vCPUs (AMD EPYC).", "r²SCAN+rVV10 single point (40 atoms, 108 k-points): 28 s on 16 vCPUs (AMD EPYC).", "Together these used 13 vCPU-minutes."]}}